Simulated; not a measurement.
{"formula": "Hf4ZrRh", "space_group": "P4/mmm", "property": "relaxed structure and formation energy", "method": {"name": "r²SCAN", "program": "dft", "known_error": "On alloys and other crystals with few anions or none in our tests, it missed measured formation enthalpies by 0.05 eV per atom and volumes by 1.5% on average. Its competing phases and elements may have used any of our builds. Put on one zero, their energies agreed within 0.13 meV per atom in nine of ten, but about one magnetic run in fifty ended in another state."}, "notes": ["A learned potential took the relaxation's first steps, and DFT finished it. No distortion of lower symmetry was looked for, except any that an order of spins or orbitals brings, so the crystal may be unstable against one.", "The values with spin–orbit coupling rest on a further run, with no atom moved. All the others leave it out.", "The hull is built from a list of measured and predicted phases of these elements, in the same method. Most of those were relaxed by a learned potential and then loosely by DFT, which in a few left the potential's cell as it was.", "In our tests the cohesive energies of 22 transition metals missed by 0.4 eV per atom on average, and a compound carries its elements' errors in proportion.", "The states at the Fermi level are averaged over about 0.1 eV.", "A label such as Hf1 counts that element's sites, in the structure's order.", "The formation energy is relative to hcp Hf, ω-Zr (lower in r²SCAN than its usual form) and fcc Rh.", "Our list of phases has no other structure of this formula, so none was compared."], "structure": {"cell": {"a": 3.232, "c": 11.897}, "sites": [["Hf", "2g", 0, 0, 0.3623], ["Hf", "2h", 0.5, 0.5, 0.1893], ["Zr", "1a", 0, 0, 0], ["Rh", "1d", 0.5, 0.5, 0.5]], "relaxed_in": "r²SCAN", "before_relaxation": {"source": "a calculated one from the Alexandria database", "space_group": "P4/mmm", "cell": {"a": 3.255, "c": 11.79}, "sites": [["Hf", "2g", 0, 0, 0.3613], ["Hf", "2h", 0.5, 0.5, 0.1876], ["Zr", "1a", 0, 0, 0], ["Rh", "1d", 0.5, 0.5, 0.5]]}}, "values": {"formation_energy_eV_per_atom": -0.287, "energy_above_hull_meV_per_atom": 41, "cohesive_energy_eV_per_atom": 6.38, "band_gap_eV": 0.0, "states_at_fermi_level_per_eV_per_atom": 0.89, "unenhanced_sommerfeld_coefficient_mJ_per_K2_per_mol_of_atoms": 2.11, "density_g_per_cm3": 12.13, "volume_Å3_per_atom": 20.72, "magnetic_order": "none", "formation_energy_with_spin_orbit_eV_per_atom": -0.292, "band_gap_with_spin_orbit_eV": 0.0, "states_at_fermi_level_with_spin_orbit_per_eV_per_atom": 0.92, "dimensions_of_bonding": 3, "is_polar": false, "nearest_neighbours_Å": {"Hf–Rh": 2.81, "Hf–Hf": 3.08, "Hf–Zr": 3.21}, "neighbours": {"Hf1": "4 Rh at 2.81 Å and 9 Hf (4 at 3.08, 4 at 3.23 and 1 at 3.28 Å)", "Hf2": "8 Hf (4 at 3.08 and 4 at 3.23 Å) and 4 Zr at 3.21 Å", "Zr": "8 Hf at 3.21 Å and 4 Zr at 3.23 Å [cuboctahedron]", "Rh": "8 Hf at 2.81 Å and 4 Rh at 3.23 Å"}, "lowest_mixture_of_other_formulas": [{"formula": "Hf2Rh", "space_group": "I4/mmm", "share_of_atoms": 0.5, "formation_energy_eV_per_atom": -0.641, "structure_is_by_analogy": true}, {"formula": "HfZr2", "space_group": "P6/mmm", "share_of_atoms": 0.25, "formation_energy_eV_per_atom": -0.03, "structure_is_from": "OQMD"}, {"formula": "Hf", "share_of_atoms": 0.25}], "energy_above_that_mixture_meV_per_atom": 41}, "notes_on_the_results": {"notes": ["No lower state came from starting with parallel or opposed spins. The first, coarse run had moments, which died in the relaxation."]}, "run_times": {"relaxation_and_ground_state": ["The learned potential PET-MAD, first guess at the structure, which DFT may not use (6 atoms): 7 s on 4 vCPUs (AMD EPYC).", "r²SCAN single point, 19 runs: from 12 s (6 atoms, 256 k-points, light settings) to 93 s (12 atoms, 128 k-points, spin-polarised, light settings) on 4 vCPUs (Intel Xeon), summing to 12 min.", "r²SCAN relaxation, 3 runs (6 atoms): from 9 s to 16 s (both of those: 288 k-points, spin-polarised, 5 steps) on 16 vCPUs, summing to 38 s.", "r²SCAN single point with band energies (6 atoms, 392 k-points, bands at 168 k-points): 37 s on 4 vCPUs (Intel Xeon).", "r²SCAN single point with density of states (6 atoms, 243 k-points, 1,944-point k-mesh for the density of states): 23 s on 4 vCPUs (Intel Xeon).", "r²SCAN+SOC single point with density of states (6 atoms, 243 k-points, 1,944-point k-mesh for the density of states): 27 s on 16 vCPUs (Intel Xeon).", "Together these used 69 vCPU-minutes."]}}